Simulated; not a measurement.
{"formula": "PbWO4", "space_group": "I4_1/a", "property": "the elastic constants, and the bulk, shear and Young's moduli", "method": {"name": "small strains, starting from the crystal as relaxed in r²SCAN+rVV10", "program": "our DFT code", "run_in": "r²SCAN+rVV10", "as_run": ["Our DFT code strained the relaxed crystal, in r²SCAN+rVV10."], "in_general": "The cell is strained slightly along each independent direction, its atoms are relaxed, and the elastic constants are read from the stresses, in the ground state's own method and magnetic order. The moduli are Hill's means for a dense polycrystal at 0 K. They say how a perfect crystal gives at first, and nothing of when it yields or breaks. Our DFT code, VASP or ABINIT gives the forces and stresses, and our own scripts fit the constants to them. Outside our DFT code they also relax the atoms, and they correct VASP's stress for its cutoff."}, "notes": ["Our DFT code strained the relaxed crystal, in r²SCAN+rVV10."], "structure": {"origin_choice": 2, "cell": {"a": 5.454, "c": 11.924}, "sites": [["Pb", "4a", 0, 0.25, 0.125], ["W", "4b", 0, 0.25, 0.625], ["O", "16f", 0.1441, 0.0185, 0.7081]], "relaxed_in": "r²SCAN+rVV10", "starting_structure": "a measured one from the Crystallography Open Database"}, "values": {"bulk_modulus_in_GPa": 81, "shear_modulus_in_GPa": 28, "Young's_modulus_in_GPa": 75}, "notes_on_the_results": {"notes": ["Elastic constants in GPa (atoms relaxed under strains of about 1%, x along a and y in the plane of a and b): C₁₁ = 122, C₁₂ = 78.3, C₁₃ = 57.4, C₃₃ = 104, C₄₄ = 27.1, C₆₆ = 44.9, C₁₆ = −15.0.", "A polycrystal, by Hill's mean: bulk modulus 80.6 GPa, shear modulus 27.7 GPa, Young's modulus 74.6 GPa, Poisson's ratio 0.35."]}, "run_times": {"this_calculation": ["Our DFT code, r²SCAN+rVV10 relaxation in a fixed cell for the elastic constants, 5 runs (12 atoms, 128 k-points): from 7 s (1 step) to 91 s (7 steps) on 16 vCPUs, summing to 5.0 min."]}}